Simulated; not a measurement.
{"formula": "Cu2ZnGeSe4", "space_group": "I-42m", "property": "relaxed structure and ground state", "method": {"name": "r²SCAN", "program": "ABINIT 10.8.3", "in_general": "The crystal is relaxed with density functional theory in ABINIT, a plane-wave PAW code, using r²SCAN, a meta-GGA functional, with spin. DFT starts from a learned potential's guess (PET-MAD or PET-OMat) where that lies near the starting structure, and from the starting structure too where the guess goes far. A few collinear magnetic orders are tried wherever a moment survives, and the relaxation keeps the starting symmetry unless such an order lowers it. All this is at 0 K, for perfectly ordered crystals, without zero-point energy, spin–orbit coupling, a Hubbard U or long-range dispersion forces. ABINIT's PAW files are the JTH set, which was made with PBE."}, "structure": {"cell": {"a": 5.583, "c": 11.201}, "sites": [["Cu", "4d", 0, 0.5, 0.25], ["Zn", "2a", 0, 0, 0], ["Ge", "2b", 0, 0, 0.5], ["Se", "8i", 0.2453, 0.2453, 0.3709]], "relaxed_in": "r²SCAN", "starting_structure": "a calculated one from the Materials Project", "before_relaxation": {"space_group": "I-42m", "cell": {"a": 5.653, "c": 11.291}, "sites": [["Cu", "4d", 0, 0.5, 0.25], ["Zn", "2a", 0, 0, 0], ["Ge", "2b", 0, 0, 0.5], ["Se", "8i", 0.2456, 0.2456, 0.3699]]}}, "values": {"volume_Å3_per_atom": 21.82, "density_g_per_cm3": 5.53, "formation_energy_eV_per_atom": -0.431, "band_gap_eV": 0.06, "least_direct_gap_eV": 0.06, "magnetic_order": "none"}, "notes_on_the_results": {"notes": ["Relaxed Cu₂ZnGeSe₄: space group I-42m, 8 atoms in the primitive cell, 21.82 Å³ per atom, 5.53 g/cm³", "Neighbours: Cu has 4 Se at 2.39 Å [CuSe₄ tetrahedron]. Zn has 4 Se at 2.48 Å [ZnSe₄ tetrahedron]. Ge has 4 Se at 2.42 Å [GeSe₄ tetrahedron]. Se has 2 Cu at 2.39 Å, 1 Ge at 2.42 Å and 1 Zn at 2.48 Å. The shortest Cu–Cu distance is 3.95 Å, Zn–Ge 3.95 Å, Cu–Zn 3.95 Å and Cu–Ge 3.95 Å.", "Formation energy: −0.431 eV per atom, from fcc Cu (space group Fm-3m), hcp Zn (space group P6_3/mmc), Ge (space group Fd-3m) and trigonal Se (space group P3_121).", "Magnetism: no moments. No lower state came from starting with parallel spins.", "Band gap (r²SCAN): 0.06 eV, direct, at Γ."]}, "run_times": {"this_calculation": ["ABINIT, r²SCAN single point, 4 runs (8 atoms): from 95 s (147 k-points, light settings) to 5.0 min (147 k-points, spin-polarised, light settings) on 16 vCPUs (AMD EPYC), summing to 13 min.", "The learned potential PET-OMat, finite-difference Hessian to precondition DFT's relaxation (8 atoms): 14 s on 4 vCPUs (AMD EPYC).", "ABINIT, r²SCAN relaxation (8 atoms, 147 k-points, 3 steps): 7.7 min on 16 vCPUs (AMD EPYC).", "ABINIT, r²SCAN single point with band energies (8 atoms, 245 k-points, bands at 76 k-points): 3.6 min on 16 vCPUs (AMD EPYC).", "Together these used 6.6 vCPU-hours."]}}